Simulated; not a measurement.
{"formula": "NbSbF10", "space_group": "P-1", "property": "orbital make-up of the electronic states", "method": {"name": "r²SCAN+rVV10, with Löwdin's projections of the states", "program": "our DFT code", "known_error": "In our tests on 61 crystals, our DFT code and VASP agreed within 0.05 eV on a centre and 1 point on a share nine times in ten, but another choice of orbitals often changes a share by 10 to 60% of itself, and typically moves a centre by 0.1 eV, or by 0.3 for an early metal's d and 0.7 for a metal's p."}, "notes": ["Our DFT code projects the states on free atoms' orbitals, made orthogonal by Löwdin's method, and our own script averages over energy, so counts and shares are approximate.", "A shell's centre is the mean energy of the middle 80% of its filled states, over all its element's atoms, and its marks are the means around their 10% and 90% points. Its count includes its share of the bonds, so a formally empty shell has one too.", "What a shell has below the lowest energy that is counted, as in the 2s bands of N, O and F, is left out, so its count can be short.", "Energies are from the valence-band top, and states are counted down to −12 eV, or −17 for Sb 5s. A shell may have gaps between its marks, so its centre is a mean and needn't be a level. Weight in a distant band can pull a mark far out, and the centre too.", "The shares of the highest filled and the lowest empty state are means over any states that are degenerate with them. Those within 0.3 eV can differ, since a flatter band nearby can outweigh that state.", "The rest of the states lies in shells that aren't named, such as most elements' outer s, or in no orbital, as between the atoms. Most metals' empty p shells aren't projected on, so their neighbours' counts and shares take in part of that weight.", "These states are calculated without spin–orbit coupling, which would split Sb 5p.", "The remaining notes are on the crystal's structure and ground state.", "The gap of a halide in r²SCAN+rVV10 is typically 25 to 35% too narrow, by our tests."], "values": {"filled_shells": {"Nb 4d": {"electrons_per_atom": 2.2, "centre_eV": -3.33, "lower_mark_eV": -4.4, "upper_mark_eV": -2.4}, "Sb 5s": {"electrons_per_atom": 0.6, "centre_eV": -6.95, "lower_mark_eV": -7.1, "upper_mark_eV": -5.2}, "Sb 5p": {"electrons_per_atom": 0.8, "centre_eV": -3.52, "lower_mark_eV": -4.7, "upper_mark_eV": -1.5}, "F 2p": {"electrons_per_atom": 5.5, "centre_eV": -1.67, "lower_mark_eV": -3.8, "upper_mark_eV": -0.3}}, "shares_within_0.3_eV_of_the_valence_band_top_percent": {"F 2p": 99}, "shares_within_0.3_eV_of_the_conduction_band_bottom_percent": {"Nb 4d": 71, "F 2p": 23, "Sb 5s": 1, "the rest": 5}, "shares_of_the_highest_filled_state_percent": {"F 2p": 99}, "shares_of_the_lowest_empty_state_percent": {"Nb 4d": 63, "F 2p": 23, "Sb 5s": 4, "Sb 5p": 1, "the rest": 9}}, "structure": {"cell": {"a": 5.589, "b": 7.256, "c": 8.991, "alpha": 86.33, "beta": 72.12, "gamma": 79.11}, "sites": [["Nb", "2i", 0.1731, 0.3646, 0.214], ["Sb", "2i", 0.4783, 0.2284, 0.677], ["F", "2i", 0.0119, 0.7876, 0.836], ["F", "2i", 0.0793, 0.3328, 0.4275], ["F", "2i", 0.1771, 0.4327, 0.7154], ["F", "2i", 0.2151, 0.5313, 0.0467], ["F", "2i", 0.2789, 0.0658, 0.6456], ["F", "2i", 0.2236, 0.9483, 0.3469], ["F", "2i", 0.3452, 0.5767, 0.285], ["F", "2i", 0.3769, 0.1927, 0.8939], ["F", "2i", 0.4325, 0.6942, 0.531], ["F", "2i", 0.49, 0.2213, 0.165]], "relaxed_in": "r²SCAN+rVV10", "starting_structure": "a measured one from the Crystallography Open Database"}, "ground_state": {"method": "r²SCAN+rVV10", "program": "our DFT code", "energy_above_hull_meV_per_atom": 0, "magnetic_order": "none"}, "notes_on_the_results": {"notes": ["The remaining notes are on the crystal's structure and ground state.", "Its volume ends 10% smaller and its cell's c ends 6% shorter than in the measured structure from which it began. The calculation leaves out thermal and zero-point expansion."]}, "run_times": {"this_property": ["Our DFT code, r²SCAN+rVV10 single point with density of states (24 atoms, 60 k-points, 616-point k-mesh for the density of states): 66 s on 16 vCPUs (AMD EPYC)."]}}